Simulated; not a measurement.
{"formula": "NiSiSe3", "space_group": "C2/m", "property": "refractive index and optical absorption", "method": {"name": "r²SCAN+rVV10 by independent particles, moved to HSE06's gap, without excitons, local fields, phonons or spin–orbit coupling", "program": "dft"}, "notes": ["The onsets share the error of HSE06's gap. In our tests on eight compounds of Cr, Fe, Co or Ni without moments, HSE06's gap was always wider than the measured one, by 0.5 to 2.3 eV, about as much as it lay above plain r²SCAN's.", "Coordinates of k are in the reciprocal axes of the conventional cell."], "caution": "Some of these results are doubtful; see the notes after them.", "values": {"refractive_index_at_long_wavelengths": 2.67, "electronic_permittivity": 7.15, "refractive_index_at_589_nm": 2.92, "refractive_index_at_589_nm_by_polarisation": {"at 10° from a": 2.65, "nearly perpendicular to the ab plane": 2.95, "along b": 3.14}, "birefringence_at_long_wavelengths": 0.402, "birefringence_at_589_nm": 0.483, "abbe_number": null, "onset_of_direct_absorption_at_1_per_μm_eV": 2.5, "onset_above_band_gap_eV": 0.49, "onset_of_direct_absorption_at_10_per_μm_eV": 3.13, "direct_absorption_at_589_nm_per_μm": 0, "efficiency_of_an_ideal_solar_cell_0.5_μm_thick_by_direct_absorption_percent": 9.8}, "structure": {"cell": {"a": 14.608, "b": 3.471, "c": 9.263, "beta": 104.57}, "sites": [["Ni", "4i", 0.1121, 0, 0.4678], ["Si", "4i", 0.414, 0, 0.2052], ["Se", "4i", 0.1286, 0, 0.9575], ["Se", "4i", 0.3215, 0, 0.3716], ["Se", "4i", 0.425, 0, 0.703]], "relaxed_in": "r²SCAN+rVV10", "starting_structure": "a calculated one from the Alexandria database"}, "ground_state": {"method": "r²SCAN+rVV10", "program": "dft", "energy_above_hull_meV_per_atom": 56, "magnetic_order": "none"}, "notes_on_the_results": {"notes": ["The shift to HSE06's gap, of 1.41 eV, is probably set by d or f levels. It would then be false for the other transitions, and this spectrum far from the real one.", "Every transition is moved up by 1.41 eV, which makes the least direct gap 2.43 eV, as in HSE06. The band gap in HSE06 is 2.01 eV, and without phonons nothing is absorbed between the two.", "The transition across r²SCAN+rVV10's least direct gap, at a point near k = (0.22, 0.22, −0.53), is weak: its Kane energy 2|p|²/m is 0.03 eV, as a mean over polarisations. The first transition at that point whose mean Kane energy is 1 eV or more lies 1.38 eV higher.", "Some polarisation reaches 1 per μm at 2.47 eV, and at 2.59 eV all of them do, a spread of 0.12 eV. The first polarisation lies at 37° from c and the last along b, 90° apart.", "Up to 9 eV, the mean ε₂, smoothed by 0.1 eV, has peaks of 12 at 3.9 eV, 6.4 at 5.5 eV, 8.3 at 6.7 eV and 7.8 at 8.2 eV.", "The mean index rises by 0.3145 from 656 to 486 nm, for an Abbe number of 6.1, which doesn't count, since the crystal absorbs at or near those wavelengths.", "Sunlight (AM1.5G) offers 14.3 mA/cm² above the band gap of 2.01 eV, of which a film 500 nm thick on a mirror, with no reflection at its front, absorbs 6.3 by direct transitions. With only the radiative loss of a perfect absorber with that gap, a film's efficiency would be 9.8%. With so indirect a gap a real film also absorbs with a phonon's help, as silicon does, and could be far more efficient. That is as uncertain as the absorption near the edge.", "The shift exceeds the gap that it corrects, so the strength of the absorption near the edge is uncertain. Local fields would lower the index and the absorption most for light polarised perpendicular to its chains.", "The remaining notes are on the crystal's structure and ground state.", "The crystal's relaxation moved far from the starting structure.", "At its size, the gap in r²SCAN+rVV10 is typically 20 to 40% too narrow, by our tests, and can be under half the real one."], "on_the_method": {"known_error": "In our test on pyrite, in which so large a shift was set by d levels, this method put the edge of absorption over 1 eV too high."}}, "run_times": {"this_property": ["HSE06 single point with band energies (10 atoms, 81 k-points, bands at 10 k-points): 28 s on 16 vCPUs (AMD EPYC).", "r²SCAN+rVV10 single point with independent-particle optics (10 atoms, 144 k-points, 123 bands, k·p interpolation between the k-points): 88 s on 4 vCPUs (AMD EPYC).", "r²SCAN+rVV10 single point with independent-particle optics (10 atoms, 144 k-points, 1 k-point for the optics, 26 empty bands): 38 s on 4 vCPUs (AMD EPYC).", "Together these used 16 vCPU-minutes."]}}